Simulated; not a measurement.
{"formula": "Y2Ir3Ge5", "space_group": "Ibam", "property": "vacancy", "of": {"defect": "Ge vacancy", "site": ["Ge", "8g", 0, 0.2239, 0.25], "charge": 0}, "method": {"name": "r²SCAN supercell, relaxed in a fixed cell", "program": "dft", "known_error": "In 25 pure metals the vacancy's energy was 0.3 eV from the measured one on average and up to 1.1 eV off; no alloy or metallic compound was checked, and of magnetic compounds only two oxides, whose O vacancies were 0.3 and 0.9 eV too high."}, "notes": ["It is in a supercell of 60 atoms that repeats every 10.2 Å.", "In the compound the chemical potential of Ge is at most its element's, and wherever it is lower, the vacancy costs less by as much.", "An element's sites are numbered in the order in which the structure lists them.", "The values leave out spin–orbit coupling."], "values": {"formation_energy_with_its_atom_put_in_its_element_eV": 1.6, "the_same_with_no_atom_moved_eV": 2.12, "element_as": "Ge (space group Fd-3m)", "change_of_net_moment_muB": 0.0}, "structure": {"cell": {"a": 10.2, "b": 11.712, "c": 6.007}, "sites": [["Y", "8j", 0.2252, 0.3662, 0], ["Ir", "4a", 0, 0, 0.25], ["Ir", "8j", 0.1116, 0.642, 0], ["Ge", "4b", 0.5, 0, 0.25], ["Ge", "8g", 0, 0.2239, 0.25], ["Ge", "8j", 0.1612, 0.0986, 0]], "relaxed_in": "r²SCAN", "starting_structure": "a calculated one from the Materials Project"}, "ground_state": {"method": "r²SCAN", "program": "dft", "energy_above_hull_meV_per_atom": 0, "magnetic_order": "none"}, "notes_on_the_results": {"notes": ["Of the sites that DFT relaxed, the cheapest is Ge2.", "Relaxing moves the nearest atoms: 3 Ir by up to 0.16 Å outwards; 2 Ge by 0.22 Å inwards.", "A learned potential (PET-OMat) gave DFT its first guesses. It also pushed the atoms around this vacancy to look for other minima, and the lowest that it reached in that way led DFT to a higher form. Also relaxed: Ge3, 0.29 eV higher (its largest move is Y's 0.39 Å); Ge2 from a pushed guess, 0.45 eV higher (its largest move is Ir's 2.19 Å and its shortest new contact is Ge–Ir at 2.57 Å); Ge1 from its first guess, 0.50 eV higher (its largest move is Ge's 0.09 Å); Ge1 from a pushed guess, 1.19 eV higher. That comparison is only on the relaxation's coarser k-points."]}, "run_times": {"this_property": ["The learned potential PET-OMat, relaxations of a supercell with a vacancy (59 atoms, 3 defect positions): 45 s on 16 vCPUs (AMD EPYC).", "r²SCAN relaxation in a fixed cell, 7 runs (16 k-points): from 31 s (60 atoms, 5 steps) to 1.8 min (59 atoms, 6 steps) on 16 vCPUs, summing to 6.2 min.", "r²SCAN single point, 17 runs: from 14 s (59 atoms, 16 k-points) to 4.3 min (20 atoms, 432 k-points) on 16 vCPUs, summing to 26 min.", "r²SCAN single point (20 atoms, 48 k-points): 17 s on 4 vCPUs (Intel Xeon).", "Together these used 8.7 vCPU-hours.", "Its runs, timed or not, include those on the perfect crystal, but not any shared ones behind its element's energy."]}}